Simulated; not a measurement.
{"formula": "SmCo9Si2", "space_group": "I4_1/amd", "property": "magnetic ground state among collinear orders", "method": {"name": "r²SCAN", "program": "our DFT code", "known_error": "On metals of V to Ni other than oxides and halides in our tests, it told rightly whether a magnet has a net moment or is an antiferromagnet in 82 of 96, made strong magnets' net moments 14% too large on average, and gave moments to 13 of 22 that have no magnetic order. Its competing phases and elements may have used any of our builds. Put on one zero, their energies agreed within 0.13 meV per atom in nine of ten, but about one magnetic run in fifty ended in another state."}, "notes": ["The moments are spins alone, and a site's is that within a sphere whose radius is about 0.4 of its atom's shortest bond.", "A label such as Co1 counts that element's sites, in the structure's order.", "Moments that are too large can reverse the polarisation's sign, as they do in iron.", "Sm is calculated as trivalent, with its 4f electrons held in the core, so their moment and levels are left out. Its PAW file is pslibrary's, regenerated with an added f projector that was set by agreement with VASP.", "r²SCAN puts the magnetic metals Cr, Fe and Co too low in energy beside many of their compounds, so one that has been made can seem unstable, most of all where that element is among its competing phases.", "In our tests r²SCAN made most magnetic metals' net moments too large, a few by over half. A weak moment can be several times too large, and even a large one may not be real."], "caution": "Some of these results are doubtful; see the notes after them.", "structure": {"origin_choice": 2, "cell": {"a": 9.551, "c": 6.501}, "sites": [["Sm", "4a", 0, 0.75, 0.125], ["Co", "4b", 0, 0.25, 0.375], ["Co", "32i", 0.1222, 0.0417, 0.1922], ["Si", "8d", 0, 0, 0.5]], "relaxed_in": "r²SCAN", "starting_structure": "a measured one from the Crystallography Open Database"}, "values": {"magnetic_order_without_4f_moments": "ferromagnetic", "kind_of_order_is_decided_in_this_method": true, "net_moment_without_4f_moments_μB_per_formula_unit": 12.79, "magnetisation_without_4f_moments_T": 1.01, "site_moments_without_4f_moments_μB": {"Sm": -0.18, "Co1": 1.59, "Co2": 1.6, "Si": -0.08}, "spin_polarisation_at_fermi_level_percent_without_4f_moments": -29, "list_of_orders": [{"order": "parallel spins", "energy_meV_per_magnetic_atom": 0}, {"order": "spins opposed in none of the Co2–Co2 pairs at 2.33 Å, 1/3 at 2.44 Å and all of the Co1–Co1 pairs at 5.04 Å", "energy_meV_per_magnetic_atom": 72}, {"order": "spins opposed in none of the Co2–Co2 pairs at 2.33 Å, 2/3 at 2.44 Å and all of the Co1–Co1 pairs at 5.04 Å", "energy_meV_per_magnetic_atom": 98}, {"order": "spins opposed in all of the Co2–Co2 pairs at 2.33 Å, none at 2.44 Å and all of the Co1–Co1 pairs at 5.04 Å", "energy_meV_per_magnetic_atom": 142}]}, "ground_state": {"method": "r²SCAN", "program": "our DFT code", "energy_above_hull_meV_per_atom": 96}, "notes_on_the_results": {"notes": ["By their coarse meshes of k-points, the list's energies can be several meV off.", "The polarisation is averaged over about 0.1 eV, and is negative since it favours the minority spin.", "This is the lowest state found from 13 collinear starts. The list's distances and energies, per Co, are from rougher runs with fewer k-points, on the structure relaxed from parallel spins. With the two compared states relaxed and with the full k-points, the best other state lies 63 meV per Co higher. The list leaves out further states, from +144 up."]}}